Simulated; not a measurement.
{"formula": "Ca3SiO5", "space_group": "R3m", "property": "vacancy", "of": {"defect": "O vacancy", "site": ["O", "3a", 0, 0, 0.1595], "charge": 0}, "method": {"name": "r²SCAN supercell, relaxed in a fixed cell", "program": "dft", "known_error": "In 25 pure metals the vacancy's energy was 0.3 eV from the measured one on average and up to 1.1 eV off, and O's in twelve oxides 0.8 eV and up to 1.9; no alloy or metallic compound was checked, and of magnetic compounds only two oxides, whose O vacancies were 0.3 and 0.9 eV too high."}, "notes": ["It is in a supercell of 108 atoms that repeats every 11.7 Å.", "In the compound the chemical potential of O is at most its element's, and wherever it is lower, the vacancy costs less by as much.", "Only the neutral defect was calculated, though in a crystal with a gap a charged one may cost less.", "An element's sites are numbered in the order in which the structure lists them.", "The remaining notes are on the crystal's structure and ground state.", "The gap in r²SCAN is typically 20 to 30% too narrow, by our tests."], "caution": "Some of these results are doubtful; see the notes after them.", "structure": {"cell": {"a": 7.118, "c": 25.142}, "sites": [["Ca", "9b", 0.1505, 0.8495, 0], ["Ca", "9b", 0.1663, 0.8337, 0.7769], ["Ca", "9b", 0.1828, 0.8172, 0.5547], ["Si", "3a", 0, 0, 0.2239], ["Si", "3a", 0, 0, 0.4379], ["Si", "3a", 0, 0, 0.6587], ["O", "3a", 0, 0, 0.059], ["O", "3a", 0, 0, 0.1595], ["O", "3a", 0, 0, 0.3721], ["O", "3a", 0, 0, 0.5928], ["O", "3a", 0, 0, 0.8294], ["O", "3a", 0, 0, 0.945], ["O", "9b", 0.1239, 0.8761, 0.6815], ["O", "9b", 0.125, 0.875, 0.4599], ["O", "9b", 0.208, 0.792, 0.9109]], "relaxed_in": "r²SCAN", "starting_structure": "a calculated one from the Materials Project"}, "values": {"formation_energy_with_its_atom_put_in_its_element_eV": 5.83, "the_same_with_no_atom_moved_eV": 6.26, "element_as": "O₂ molecules", "change_of_net_moment_muB": 0.0}, "ground_state": {"method": "r²SCAN", "program": "dft", "energy_above_hull_meV_per_atom": 52, "magnetic_order": "none"}, "notes_on_the_results": {"notes": ["Another defect let the crystal relax to a form that is 6 meV per atom lower, so the crystal is unstable at 0 K, and these numbers are for the undistorted form.", "Of the sites that DFT relaxed, the cheapest is O2.", "Relaxing moves the nearest atom, Si, by 0.24 Å inwards.", "The crystal's gap in r²SCAN is 3.82 eV, and the vacancy leaves 2.0 electrons in it, about 1.4 eV above the valence band.", "A learned potential (PET-OMat) gave DFT its first guesses, and looked for other minima only at other sites. Also relaxed: O1, 0.95 eV higher (its largest move is O's 0.09 Å and its highest filled level lies about 3.3 eV above the valence band); O5, 1.27 eV higher (its largest move is Ca's 0.08 Å and its highest filled level lies about 3.2 eV above the valence band); O6, 1.35 eV higher (its largest move is O's 0.05 Å and its highest filled level lies about 3.4 eV above the valence band). Further sites were relaxed only with that potential, which can't rule out O9, O8, O7 and 2 more.", "The remaining notes are on the crystal's structure and ground state.", "Another structure of this formula, one from the Materials Project in space group P-1, lies 36 meV per atom below the crystal."]}, "run_times": {"this_property": ["The learned potential PET-OMat, relaxations of a supercell with a vacancy (107 atoms, 9 defect positions): 3.1 min on 16 vCPUs (AMD EPYC).", "r²SCAN relaxation in a fixed cell, 5 runs (4 k-points): from 21 s (107 atoms, 6 steps) to 30 s (108 atoms, 4 steps) on 16 vCPUs (AMD EPYC), summing to 2.2 min.", "r²SCAN single point, 9 runs (107 atoms): from 27 s to 69 s (both of those: 4 k-points, spin-polarised) on 16 vCPUs, summing to 5.6 min.", "r²SCAN single point, 6 runs: from 8 s (27 atoms, 16 k-points) to 44 s (107 atoms, 4 k-points) on 4 vCPUs (AMD EPYC), summing to 3.4 min.", "Together these used 3.1 vCPU-hours.", "Its runs, timed or not, include those on the perfect crystal, but not any shared ones behind its element's energy."]}}